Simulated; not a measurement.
{"formula": "Sc2RuGe2", "space_group": "P4/mbm", "property": "electric field gradients and quadrupole couplings", "method": {"name": "r²SCAN", "program": "dft", "known_error": "In our tests on 74 crystals, 83 quadrupole couplings of various elements lay typically 10% from the measured ones, and within 25% four times in five, though small ones can be far off."}, "notes": ["The gradients are for atoms at rest. Vzz is the tensor's principal value of largest size. A coupling is the size of eQVzz/h, for the isotope's tabulated quadrupole moment Q (Stone, IAEA, INDC(NDS)-0833, 2021)."], "caution": "Some of these results are doubtful; see the notes after them.", "values": {"sites": {"Sc": {"Vzz_1e21_V_per_m2": 0.95, "asymmetry": 0.53, "Vzz_axis": "along c", "isotope": "45Sc", "quadrupole_coupling_size_MHz": 5.08, "highest_NQR_line_MHz": 1.06}, "Ru": {"Vzz_1e21_V_per_m2": 4.45, "asymmetry": 0.0, "isotope": "101Ru", "quadrupole_coupling_size_MHz": 49.5, "highest_NQR_line_MHz": 14.9}, "Ge": {"Vzz_1e21_V_per_m2": 7.86, "asymmetry": 0.16, "isotope": "73Ge", "quadrupole_coupling_size_MHz": 37.2, "highest_NQR_line_MHz": 6.19}}}, "structure": {"cell": {"a": 6.567, "c": 3.997}, "sites": [["Sc", "4g", 0.1729, 0.6729, 0], ["Ru", "2b", 0, 0, 0.5], ["Ge", "4h", 0.3651, 0.8651, 0.5]], "relaxed_in": "r²SCAN", "starting_structure": "a calculated one from the Alexandria database"}, "ground_state": {"method": "r²SCAN", "program": "dft", "energy_above_hull_meV_per_atom": 20, "magnetic_order": "none"}, "notes_on_the_results": {"notes": ["At Ru and Ge, a coarser mesh of k-points may change the gradient by up to a quarter, or by 0.04 × 10²¹ V/m² where it is small.", "The remaining notes are on the crystal's structure and ground state.", "Learned potentials relaxed some other structures of this formula and put them higher, and DFT didn't calculate them, so one may still be lower."]}, "run_times": {"this_property": ["r²SCAN single point with electric field gradients (10 atoms, 2,268 k-points): 14 s on 16 vCPUs (AMD EPYC).", "r²SCAN single point with electric field gradients (10 atoms, 1,078 k-points): 29 s on 4 vCPUs (AMD EPYC).", "Together these used 5.7 vCPU-minutes."]}}